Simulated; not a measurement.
{"formula": "YPt2Zn2", "space_group": "P2_1/m", "property": "optical response and colour of a metal", "method": {"name": "r²SCAN", "program": "dft", "known_error": "In our tests on 21 metals, its reflectance near 633 nm missed the measured one by 4 percentage points in the median, but by 19 to 28 in copper, TiN and AuAl₂, and in an earlier test by 38 in VN."}, "notes": ["The spectrum is that of independent particles, without local fields or spin–orbit coupling. The free electrons' damping isn't calculated, but taken as 0.1 eV. The transitions between bands are smeared by 0.1 eV, and their lifetimes, which would smooth peaks and dips, are left out.", "A reflectance is a flat surface's at normal incidence, and the colour is that of its mirror reflection in daylight. They and ε are means over polarisations. The film is free-standing and has that mean ε, and the sunlight is AM1.5G. The sphere is far smaller than the wavelength, and a value for a range is a mean over photon energy.", "The lowest plasmon is taken as the first energy at which ε₁ rises through zero with an ε₂ under 2, or under 5 if that zero is sharp. The strongest peak of energy loss can lie far higher. Over 8 eV ε₁ often grazes zero, so the plasmon can be many eV wide, and another zero could have counted. Its energy hasn't been tested against measurement."], "caution": "The crystal's structure or ground state is in some doubt; see the notes after the results.", "structure": {"cell": {"a": 5.036, "b": 4.467, "c": 8.36, "beta": 101.72}, "sites": [["Y", "2e", 0.1135, 0.25, 0.2919], ["Pt", "2e", 0.1202, 0.25, 0.93], ["Pt", "2e", 0.6675, 0.25, 0.4805], ["Zn", "2e", 0.2999, 0.25, 0.6676], ["Zn", "2e", 0.6313, 0.25, 0.9761]], "relaxed_in": "r²SCAN", "starting_structure": "a calculated one from the Alexandria database"}, "values": {"unscreened_plasma_energy_of_free_electrons_eV": 4.4, "least_unscreened_plasma_energy_over_polarisations_eV": 3.21, "polarisation_of_plasmon_and_onset": "in the direction in which the crystal conducts best", "lowest_plasmon_eV": 12.15, "interband_onset_eV": null, "reflectance_percent": {"450 nm": 46, "550 nm": 49, "633 nm": 54, "650 nm": 56}, "permittivity_at_633_nm": {"ε1": -4.1, "ε2": 13}, "interband_ε2": {"0.5 eV": 90, "0.75 eV": 57, "1 eV": 34, "1.25 eV": 24, "1.5 eV": 17, "2 eV": 12, "3 eV": 12, "5 eV": 6.5}, "plasmonic_quality_−ε1/ε2_at_633_nm": 0.32, "colour_CIELAB": {"L*": 76, "a*": 3, "b*": 4, "C*": 5}, "sunlight_absorbed_by_an_opaque_piece_percent": 39, "daylight_through_a_10_nm_film_percent": 35, "width_of_hyperbolic_range_eV": 0.0, "absorption_of_a_small_sphere_in_water_um2_per_um3": {"400 to 700 nm": 20, "700 to 1350 nm": 5.6}, "mean_interband_ε2_from_800_to_2500_nm": 40}, "ground_state": {"method": "r²SCAN", "program": "dft", "energy_above_hull_meV_per_atom": 60, "magnetic_order": "none"}, "notes_on_the_results": {"notes": ["The free electrons' plasma energy is 4.40 eV (5.3 along b, 4.4 at 16° from a and 3.2 at 28° from c). The plasmon is given for light polarised in the direction in which the crystal conducts best. With the transitions between bands, the lowest plasmon lies at 12.15 eV, where that polarisation's ε₁ rises through zero and ε₂, with the free electrons' part, is 1.4.", "For light polarised in the direction in which the crystal conducts best, the ε₂ of the transitions between bands is already over 1 at 0.3 eV, the lowest energy that is looked at, so no onset is given. A clear window, in which it stays under 1 just above the plasmon, is looked for only where the plasmon lies under 5 eV.", "At 633 nm, by axis, ε is −6.1 + 12i at 22° from a, −6.0 + 14i along b and −0.28 + 13i at 34° from c. Depending on the polarisation, the reflectance runs from 48 to 58%, a contrast of 10 points.", "The absorption of a small sphere of it in water has no strong, clear peak between 0.5 and 5 eV, but rises to 67 μm² per μm³ by 5 eV. The sphere's plasmon needs ε₁ near −3.5 and a small ε₂.", "From 4.40 eV to 6.04 eV, ε₁ is negative for one polarisation and positive for another, and that is the widest of several such stretches. But to count as hyperbolic it has to be larger in size than ε₂ in both, and no such range is 0.05 eV wide. Within that stretch it comes nearest at 5.24 eV, where ε is −1.1 + 5.8i along b and 0.83 + 6.9i at 22° from c.", "The remaining notes are on the crystal's structure and ground state.", "The crystal's relaxation moved far from the starting structure.", "Another structure of this formula, one from OQMD in space group I4/mmm, lies 41 meV per atom below the crystal."]}, "run_times": {"this_property": ["r²SCAN single point with independent-particle optics (10 atoms, 336 k-points, 168-point k-mesh for the optics, 156 bands, k·p interpolation between the k-points): 1.9 min on 16 vCPUs (Intel Xeon)."]}}